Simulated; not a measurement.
{"formula": "Hg2SnSiP4", "space_group": "I-4", "property": "Seebeck coefficient against doping and temperature", "of": {"carriers": "electrons"}, "method": {"name": "Boltzmann equation at a constant relaxation time, on r²SCAN's bands with spin–orbit coupling", "program": "The DFT code and BoltzTraP2 26.3.1", "known_error": "In our tests on 18 doped crystals with gaps under 1 eV in r²SCAN, it missed 76 measured coefficients by 24 μV/K in the median, and nine in ten by under 100."}, "notes": ["BoltzTraP2 interpolated the bands from 335 k-points that symmetry leaves distinct, and misses further points near the edges by about 2 meV.", "Each mass is that of one parabolic band with as many electrons and the same conductivity or Seebeck coefficient. Those are of the electrons alone, and count the undoped crystal's own among them.", "The values without an axis are for grains of all orientations side by side.", "While one sign of carrier conducts, the coefficient depends on how the relaxation time changes with energy, and not on its length. The second set of values has scattering in proportion to the density of states, which in doped crystals missed measurements by more, nearly always falling short, and sometimes had the wrong sign.", "Doping only moves the Fermi level in the static crystal's bands, which is crude at 10²¹ per cm³. Phonon drag and polarons are left out, and whether the crystal can be so doped or so heated isn't calculated."], "caution": "Some of these results are doubtful; see the notes after them.", "structure": {"cell": {"a": 5.782, "c": 11.119}, "sites": [["Hg", "2a", 0, 0, 0], ["Hg", "2c", 0, 0.5, 0.25], ["Sn", "2b", 0, 0, 0.5], ["Si", "2d", 0, 0.5, 0.75], ["P", "8g", 0.225, 0.2711, 0.6338]], "relaxed_in": "r²SCAN", "starting_structure": "a calculated one from the Open Quantum Materials Database"}, "values": {"net_doping_per_cm3": [1e+18, 1e+19, 1e+20, 1e+21], "seebeck_coefficient_microvolt_per_K": {"300 K": [-173, -56, -51, null], "600 K": [-269, -123, -98, null], "900 K": [-349, -203, -142, null]}, "seebeck_coefficient_with_scattering_by_density_of_states_microvolt_per_K": {"300 K": [-121, -18, 10, null], "600 K": [-198, -44, 32, null], "900 K": [-254, -83, 26, null]}, "seebeck_coefficient_by_axis_microvolt_per_K": {"a": {"300 K": [-174, -57, -52, null], "600 K": [-270, -124, -101, null], "900 K": [-351, -205, -146, null]}, "c": {"300 K": [-172, -55, -49, null], "600 K": [-268, -121, -92, null], "900 K": [-344, -198, -132, null]}}, "conductivity_over_relaxation_time_1e18_per_ohm_m_s": {"300 K": [0.33, 2.5, 14, null], "600 K": [0.28, 2.3, 13, null], "900 K": [0.24, 2.0, 12, null]}, "conductivity_over_relaxation_time_by_axis_1e18_per_ohm_m_s": {"a": {"300 K": [0.33, 2.6, 14, null], "600 K": [0.29, 2.4, 14, null], "900 K": [0.24, 2.0, 13, null]}, "c": {"300 K": [0.32, 2.4, 13, null], "600 K": [0.27, 2.2, 12, null], "900 K": [0.23, 1.9, 11, null]}}, "undoped_seebeck_coefficient_microvolt_per_K": {"600 K": -440, "900 K": -288}, "undoped_seebeck_coefficient_with_scattering_by_density_of_states_microvolt_per_K": {"600 K": -613, "900 K": -387}, "undoped_seebeck_coefficient_by_axis_microvolt_per_K": {"a": {"600 K": -454, "900 K": -300}, "c": {"600 K": -411, "900 K": -264}}, "undoped_conductivity_over_relaxation_time_1e18_per_ohm_m_s": {"600 K": 0.0024, "900 K": 0.057}, "undoped_conductivity_over_relaxation_time_by_axis_1e18_per_ohm_m_s": {"a": {"600 K": 0.0024, "900 K": 0.058}, "c": {"600 K": 0.0024, "900 K": 0.056}}, "undoped_carriers_of_each_sign_per_cm3": {"600 K": 7100000000000000.0, "900 K": 2.1e+17}, "fermi_level_above_the_conduction_band_bottom_eV": {"300 K": [0.03, 0.19, 0.44, null], "600 K": [-0.02, 0.16, 0.42, null], "900 K": [-0.1, 0.11, 0.38, null]}, "conductivity_mass_in_electron_masses": {"300 K": [0.086, 0.11, 0.2, null], "600 K": [0.099, 0.12, 0.21, null], "900 K": [0.12, 0.14, 0.23, null]}, "seebeck_mass_in_electron_masses": {"300 K": [0.076, 0.088, 0.37, null], "600 K": [0.086, 0.11, 0.38, null], "900 K": [0.12, 0.15, 0.4, null]}, "highest_power_factor_over_relaxation_time_1e10_W_per_m_K2_s": {"300 K": 4.2, "600 K": 16, "900 K": 34}, "doping_at_that_power_factor_per_cm3": {"300 K": 2e+20, "600 K": 2e+20, "900 K": 2e+20}, "seebeck_coefficient_at_that_power_factor_microvolt_per_K": {"300 K": -46, "600 K": -88, "900 K": -120}, "with_a_coefficient_of_at_least_100_microvolt_per_K": {"highest_power_factor_over_relaxation_time_1e10_W_per_m_K2_s": {"300 K": 1.0, "600 K": 12}, "doping_at_that_power_factor_per_cm3": {"300 K": 2e+18, "600 K": 8e+19}, "seebeck_coefficient_at_that_power_factor_microvolt_per_K": {"300 K": -135, "600 K": -100}}, "gap_of_these_bands_eV": 0.77}, "ground_state": {"method": "r²SCAN", "program": "dft", "energy_above_hull_meV_per_atom": 16, "magnetic_order": "none"}, "notes_on_the_results": {"notes": ["The undoped crystal's own electrons and holes change the coefficient by 10 μV/K or more up to 10¹⁸ per cm³ at 900 K, and the second set's often at heavier doping and lower temperature too. Those values hang on the gap, and on giving electrons and holes the same relaxation time. r²SCAN usually makes a gap too narrow. HSE06 gives these bands a gap of 1.17 eV.", "The bands have a gap of 0.77 eV, against a gap of 0.78 eV without spin–orbit coupling.", "Within 0.3 eV of their bottom, the conduction bands have minima at Γ (one valley).", "The undoped values hang on the gap, and the coefficient above all on the assumption that electrons and holes have the same relaxation time. At 600 K they hold only for a perfect crystal, since a real one's defects can outnumber so few carriers. At 300 K the gap is too wide for the sums to give them.", "A null Seebeck coefficient at one doping is where the Fermi level would lie over 0.5 eV beyond the gap, which wasn't calculated.", "The highest power factor is sought among the dopings of 10¹⁷ to 10²¹ per cm³ that give the coefficient the carriers' own sign, and leave the Fermi level within 0.5 eV of the gap. At 300, 600 and 900 K it is still rising at one of those limits. At 300 and 600 K its coefficient is under 100 μV/K in size, so the carriers' own conduction of heat would leave a poor thermoelectric.", "The remaining notes are on the crystal's structure and ground state.", "Without spin–orbit coupling, a narrow gap in r²SCAN of a compound of Sb, Te, Hg or Tl can be too wide as well as too narrow."]}, "run_times": {"this_property": ["r²SCAN+SOC single point with band energies, 3 runs (8 atoms, 5×5×5 k-mesh): from 25 s (bands at 37 k-points) to 52 s (bands at 122 k-points) on 4 vCPUs, summing to 2.0 min.", "r²SCAN+SOC single point with band energies (8 atoms, 5×5×5 k-mesh, bands at 174 k-points): 43 s on 16 vCPUs (AMD EPYC).", "BoltzTraP2, band interpolation and Boltzmann transport (8 atoms, 14 bands, 335 irreducible k-points): 16 s on 4 vCPUs (AMD EPYC).", "BoltzTraP2, band interpolation and search for valleys (8 atoms, 14 bands, 335 irreducible k-points): 13 s on 4 vCPUs (Intel Xeon).", "Together these used 21 vCPU-minutes."]}}